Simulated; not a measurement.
{"formula": "C13H10BrN5O8", "space_group": "P1", "property": "electric field gradients and quadrupole couplings", "method": {"name": "r²SCAN+rVV10", "program": "dft", "known_error": "In our tests on 74 crystals, 83 quadrupole couplings of various elements lay typically 10% from the measured ones, and within 25% four times in five, though small ones can be far off."}, "notes": ["The gradients are for atoms at rest. Vzz is the tensor's principal value of largest size. A coupling is the size of eQVzz/h, for the isotope's tabulated quadrupole moment Q (Stone, IAEA, INDC(NDS)-0833, 2021). A site's number counts its element's sites in the structure's order.", "Our tests had no ²H, and no ¹⁴N in a molecule. Where water or a CH₃, NH₃ or NH₄ group turns, a measured coupling is an average, and can be far smaller.", "The remaining notes are on the crystal's structure and ground state.", "In a crystal of molecules, the gap in r²SCAN+rVV10 was typically 35 to 45% narrower than by G₀W₀ in our tests."], "caution": "Some of these results are doubtful; see the notes after them.", "structure": {"cell": {"a": 4.655, "b": 6.941, "c": 12.134, "alpha": 91.05, "beta": 94.6, "gamma": 100.18}, "sites": [["C", "1a", 0, 0, 0], ["C", "1a", -0.0043, 0.4297, 0.1846], ["C", "1a", 0.046, 0.499, 0.7836], ["C", "1a", 0.0702, 0.3586, 0.7031], ["C", "1a", 0.2077, 0.6103, 0.3606], ["C", "1a", 0.1797, 0.4478, 0.2801], ["C", "1a", 0.7163, 0.627, 0.6554], ["C", "1a", 0.8054, 0.7855, 0.8402], ["C", "1a", 0.821, 0.7244, 0.2369], ["C", "1a", 0.8189, 0.5682, 0.1627], ["C", "1a", 0.8642, 0.6347, 0.7594], ["C", "1a", 0.9191, 0.3562, 0.5998], ["C", "1a", 1.0032, 0.7417, 0.3325], ["H", "1a", -0.0141, 0.3067, 0.1279], ["H", "1a", 0.1629, 0.4986, 0.8646], ["H", "1a", 0.2144, 0.807, 0.9148], ["H", "1a", 0.1208, 0.1391, -0.0265], ["H", "1a", 0.5708, 0.7262, 0.6299], ["H", "1a", 0.6271, 0.4931, 0.505], ["H", "1a", 0.6787, 0.8302, 0.2208], ["H", "1a", 0.7721, 0.0131, 1.0059], ["H", "1a", 0.9241, 0.2498, 0.5336], ["H", "1a", 1.0999, 0.9683, 0.0803], ["O", "1a", 0.3938, 0.641, 0.4411], ["O", "1a", 0.3795, 0.1888, 0.2198], ["O", "1a", 0.4487, 0.6602, 0.0515], ["O", "1a", 0.5702, 0.8458, 0.8286], ["O", "1a", 0.466, 0.2802, 0.3923], ["O", "1a", 0.6357, 0.414, -0.004], ["O", "1a", 0.8896, 0.0431, 0.3712], ["O", "1a", 1.0556, 0.886, 0.5074], ["N", "1a", 0.0144, 0.8435, 0.9215], ["N", "1a", 0.3535, 0.2968, 0.2986], ["N", "1a", 0.6237, 0.5458, 0.0641], ["N", "1a", 0.7498, 0.4913, 0.5804], ["N", "1a", 0.9843, 0.9013, 0.4089], ["Br", "1a", 0.2962, 0.165, 0.7368]], "relaxed_in": "r²SCAN+rVV10", "starting_structure": "a measured one from the Crystallography Open Database"}, "values": {"sites": {"C1": {"Vzz_1e21_V_per_m2": 3.3, "asymmetry": 0.16}, "C2": {"Vzz_1e21_V_per_m2": 3.98, "asymmetry": 0.2}, "C3": {"Vzz_1e21_V_per_m2": 3.98, "asymmetry": 0.21}, "C4": {"Vzz_1e21_V_per_m2": -2.82, "asymmetry": 0.2}, "C5": {"Vzz_1e21_V_per_m2": 3.12, "asymmetry": 0.12}, "C6": {"Vzz_1e21_V_per_m2": 2.66, "asymmetry": 0.59}, "C7": {"Vzz_1e21_V_per_m2": -3.48, "asymmetry": 0.87}, "C8": {"Vzz_1e21_V_per_m2": 3.06, "asymmetry": 0.17}, "C9": {"Vzz_1e21_V_per_m2": 3.89, "asymmetry": 0.22}, "C10": {"Vzz_1e21_V_per_m2": 2.68, "asymmetry": 0.56}, "C11": {"Vzz_1e21_V_per_m2": 2.54, "asymmetry": 0.19}, "C12": {"Vzz_1e21_V_per_m2": -3.29, "asymmetry": 0.75}, "C13": {"Vzz_1e21_V_per_m2": 2.58, "asymmetry": 0.68}, "H1": {"Vzz_1e21_V_per_m2": 2.88, "asymmetry": 0.02, "isotope": "2H", "quadrupole_coupling_size_MHz": 0.199, "highest_NQR_line_MHz": 0.15}, "H2": {"Vzz_1e21_V_per_m2": 2.7, "asymmetry": 0.06, "isotope": "2H", "quadrupole_coupling_size_MHz": 0.186, "highest_NQR_line_MHz": 0.142}, "H3": {"Vzz_1e21_V_per_m2": 3.26, "asymmetry": 0.21, "isotope": "2H", "quadrupole_coupling_size_MHz": 0.225, "highest_NQR_line_MHz": 0.181}, "H4": {"Vzz_1e21_V_per_m2": 2.68, "asymmetry": 0.08, "isotope": "2H", "quadrupole_coupling_size_MHz": 0.185, "highest_NQR_line_MHz": 0.143}, "H5": {"Vzz_1e21_V_per_m2": 2.75, "asymmetry": 0.05, "isotope": "2H", "quadrupole_coupling_size_MHz": 0.19, "highest_NQR_line_MHz": 0.145}, "H6": {"Vzz_1e21_V_per_m2": 2.41, "asymmetry": 0.1, "isotope": "2H", "quadrupole_coupling_size_MHz": 0.167, "highest_NQR_line_MHz": 0.129}, "H7": {"Vzz_1e21_V_per_m2": 2.78, "asymmetry": 0.02, "isotope": "2H", "quadrupole_coupling_size_MHz": 0.192, "highest_NQR_line_MHz": 0.145}, "H8": {"Vzz_1e21_V_per_m2": 2.77, "asymmetry": 0.07, "isotope": "2H", "quadrupole_coupling_size_MHz": 0.191, "highest_NQR_line_MHz": 0.147}, "H9": {"Vzz_1e21_V_per_m2": 2.59, "asymmetry": 0.08, "isotope": "2H", "quadrupole_coupling_size_MHz": 0.179, "highest_NQR_line_MHz": 0.138}, "H10": {"Vzz_1e21_V_per_m2": 2.76, "asymmetry": 0.07, "isotope": "2H", "quadrupole_coupling_size_MHz": 0.19, "highest_NQR_line_MHz": 0.146}, "O1": {"Vzz_1e21_V_per_m2": -16.1, "asymmetry": 0.3, "isotope": "17O", "quadrupole_coupling_size_MHz": 9.97, "highest_NQR_line_MHz": 2.94}, "O2": {"Vzz_1e21_V_per_m2": -21.8, "asymmetry": 0.73, "isotope": "17O", "quadrupole_coupling_size_MHz": 13.5, "highest_NQR_line_MHz": 3.73}, "O3": {"Vzz_1e21_V_per_m2": -21.4, "asymmetry": 0.81, "isotope": "17O", "quadrupole_coupling_size_MHz": 13.2, "highest_NQR_line_MHz": 3.61}, "O4": {"Vzz_1e21_V_per_m2": -14.4, "asymmetry": 0.37, "isotope": "17O", "quadrupole_coupling_size_MHz": 8.93, "highest_NQR_line_MHz": 2.61}, "O5": {"Vzz_1e21_V_per_m2": -22.7, "asymmetry": 0.67, "isotope": "17O", "quadrupole_coupling_size_MHz": 14.1, "highest_NQR_line_MHz": 3.93}, "O6": {"Vzz_1e21_V_per_m2": -21.6, "asymmetry": 0.77, "isotope": "17O", "quadrupole_coupling_size_MHz": 13.4, "highest_NQR_line_MHz": 3.67}, "O7": {"Vzz_1e21_V_per_m2": -21.5, "asymmetry": 0.73, "isotope": "17O", "quadrupole_coupling_size_MHz": 13.3, "highest_NQR_line_MHz": 3.68}, "O8": {"Vzz_1e21_V_per_m2": -22.6, "asymmetry": 0.64, "isotope": "17O", "quadrupole_coupling_size_MHz": 14.0, "highest_NQR_line_MHz": 3.92}, "N1": {"Vzz_1e21_V_per_m2": -6.76, "asymmetry": 0.36, "isotope": "14N", "quadrupole_coupling_size_MHz": 3.34, "highest_NQR_line_MHz": 2.81}, "N2": {"Vzz_1e21_V_per_m2": -2.01, "asymmetry": 0.34, "isotope": "14N", "quadrupole_coupling_size_MHz": 0.992, "highest_NQR_line_MHz": 0.829}, "N3": {"Vzz_1e21_V_per_m2": -2.1, "asymmetry": 0.39, "isotope": "14N", "quadrupole_coupling_size_MHz": 1.04, "highest_NQR_line_MHz": 0.881}, "N4": {"Vzz_1e21_V_per_m2": 2.12, "asymmetry": 0.69, "isotope": "14N", "quadrupole_coupling_size_MHz": 1.05, "highest_NQR_line_MHz": 0.969}, "N5": {"Vzz_1e21_V_per_m2": -1.87, "asymmetry": 0.26, "isotope": "14N", "quadrupole_coupling_size_MHz": 0.925, "highest_NQR_line_MHz": 0.754}, "Br": {"Vzz_1e21_V_per_m2": 82.5, "asymmetry": 0.16, "Vzz_axis": "towards a neighbouring C", "isotope": "79Br", "quadrupole_coupling_size_MHz": 616, "highest_NQR_line_MHz": 309}}}, "ground_state": {"method": "r²SCAN+rVV10", "program": "dft", "energy_above_hull_meV_per_atom": 483, "magnetic_order": "none"}, "notes_on_the_results": {"notes": ["By Löwdin's projections, Br's p orbital along the axis of Vzz holds 1.13 electrons, and the two across it 1.93 each on average. These counts move charge from anions to cations, so they compare only between sites with like neighbours, and to about 0.03 electron. In our tests such counts followed large changes of a gradient, but not always those of about 10%.", "Where the asymmetry is near 1, Vzz's sign and axis say little.", "The remaining notes are on the crystal's structure and ground state.", "The crystal's relaxation moved far from the starting structure.", "Its volume ends 7% smaller than in the measured structure from which it began. The calculation leaves out thermal and zero-point expansion."]}, "run_times": {"this_property": ["r²SCAN+rVV10 single point with electric field gradients (37 atoms, 112 k-points): 29 s on 16 vCPUs (AMD EPYC).", "r²SCAN+rVV10 single point (37 atoms, 112 k-points): 43 s on 16 vCPUs (AMD EPYC).", "Together these used 19 vCPU-minutes."]}}